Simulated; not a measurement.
{"formula": "SrFe2As2", "space_group": "I4/mmm", "property": "relaxed structure and ground state", "method": {"name": "vdW-DF2", "program": "VASP 6.6.1", "in_general": "The crystal is relaxed with density functional theory in VASP, a plane-wave PAW code, using vdW-DF2, a nonlocal van der Waals functional, with spin. DFT starts from a learned potential's guess (PET-MAD or PET-OMat) where that lies near the starting structure, and from the starting structure too where the guess goes far. A few collinear magnetic orders are tried wherever a moment survives, and the relaxation keeps the starting symmetry unless such an order lowers it. All this is at 0 K, for perfectly ordered crystals, without zero-point energy, spin–orbit coupling or a Hubbard U. VASP gives the energies, forces and stresses, and our own optimiser moves the atoms and the cell, with the stress corrected for the finite cutoff.", "caveats": ["This functional's exchange is a GGA's, which makes a magnetic insulator's gap far too narrow, or closes it. In our test rev-vdW-DF2 gave NiCl₂ 1.0 eV, where HSE06 gave 4.2."]}, "notes": ["This functional's exchange is a GGA's, which makes a magnetic insulator's gap far too narrow, or closes it. In our test rev-vdW-DF2 gave NiCl₂ 1.0 eV, where HSE06 gave 4.2."], "structure": {"cell": {"a": 4.055, "c": 12.746}, "sites": [["Sr", "2a", 0, 0, 0], ["Fe", "4d", 0, 0.5, 0.25], ["As", "4e", 0, 0, 0.3591]], "relaxed_in": "vdW-DF2", "starting_structure": "a measured one from the Crystallography Open Database", "before_relaxation": {"space_group": "I4/mmm", "cell": {"a": 3.924, "c": 12.364}, "sites": [["Sr", "2a", 0, 0, 0], ["Fe", "4d", 0, 0.5, 0.25], ["As", "4e", 0, 0, 0.36]]}}, "values": {"volume_Å3_per_atom": 20.96, "density_g_per_cm3": 5.53, "formation_energy_eV_per_atom": -0.502, "band_gap_eV": 0.0, "magnetic_order": "antiferromagnetic", "net_spin_moment_μB_per_formula_unit": 0.0, "largest_atomic_spin_moment_μB": 2.24}, "measured": ["Measured at 297 K: a = 3.924 Å and c = 12.364 Å (Journal of Physics: Condensed Matter 20, 452201_1, 2008; COD 9016374). The relaxed volume is 10.1% larger. In the measured cell, the relaxed fractional coordinates put every atom within 0.02 Å of its measured place."], "notes_on_the_results": {"notes": ["Relaxed SrFe₂As₂: space group I4/mmm, 5 atoms in the primitive cell, 20.96 Å³ per atom, 5.53 g/cm³", "Neighbours: Sr has 8 As at 3.38 Å [SrAs₈ cube]. Fe has 4 As at 2.46 Å and 4 Fe at 2.87 Å [FeAs₄ tetrahedron]. As has 4 Fe at 2.46 Å and 4 Sr at 3.38 Å. The shortest Sr–Fe distance is 3.78 Å.", "Formation energy: −0.502 eV per atom, from fcc Sr (space group Fm-3m), ferromagnetic bcc Fe (space group Im-3m) and grey As (space group R-3m).", "Magnetism: antiferromagnetic, with no net moment. Spins are opposed in half of the Fe–Fe pairs at 2.87 Å and in all at 4.05 Å. The moments within atomic spheres, whose radii are about 0.4 of each atom's shortest bond and so grow with it, are Fe ±2.24 μB.", "This is the lowest state found from 24 collinear starts. On one structure close to the final one, rougher runs with fewer k-points give the states these energies in meV per Fe, by the share of Fe–Fe pairs that are opposed: this order (half at 2.87 Å, all at 4.05 Å, all at 6.37 Å and half at 6.41 Å), −213; half at 2.87 Å, all at 4.05 Å, none at 6.37 Å and half at 6.41 Å, −204; all at 2.87 Å, none at 4.05 Å, all at 6.37 Å and all at 6.41 Å, −119; half at 2.87 Å, half at 4.05 Å, half at 6.37 Å and half at 6.41 Å, −106; parallel, 0. With each relaxed and with the full k-points, this state lies 145 meV per Fe below the state without moments. The list leaves out further states, from −101 up.", "This order strains the crystal by up to 1.2%, which is averaged out in the structure above.", "Band gap (vdW-DF2): none, as the valence and conduction bands overlap, by at least 0.16 eV. The density of states at the Fermi level, averaged over about 0.1 eV, is 0.21 per eV per atom."]}, "run_times": {"this_calculation": ["VASP, vdW-DF2 single point, 32 runs: from 24 s (5 atoms, 243 k-points, light settings) to 6.4 min (10 atoms, 144 k-points, spin-polarised, light settings) on 16 vCPUs, summing to 72 min.", "VASP, vdW-DF2 single point, 3 runs (20 atoms, spin-polarised): from 7.3 min (64 k-points, light settings) to 18 min (128 k-points) on 32 vCPUs (AMD EPYC), summing to 41 min.", "The learned potential PET-OMat, finite-difference Hessian to precondition DFT's relaxation, 4 runs: from 9 s (5 atoms) to 10 s (20 atoms) on 4 vCPUs (AMD EPYC), summing to 38 s.", "VASP, vdW-DF2 relaxation, 3 runs: from 2.5 min (5 atoms, 200 k-points, 5 steps) to 19 min (10 atoms, 120 k-points, spin-polarised, 5 steps) on 16 vCPUs (AMD EPYC), summing to 28 min.", "VASP, vdW-DF2 relaxation (20 atoms, 64 k-points, spin-polarised, 5 steps): 53 min on 32 vCPUs (AMD EPYC).", "VASP, vdW-DF2 single point with band energies (10 atoms, 256 k-points, bands at 472 k-points, spin-polarised): 51 min on 16 vCPUs (AMD EPYC).", "Together these used 91 vCPU-hours."]}}